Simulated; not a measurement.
{"formula": "BaMn2As2", "space_group": "I4/mmm", "property": "the elastic constants, and the bulk, shear and Young's moduli, in a hybrid", "method": {"name": "small strains in a hybrid, starting from the crystal as relaxed in r²SCAN0", "program": "dft", "run_in": "r²SCAN0", "as_run": ["The DFT code strained the relaxed crystal in r²SCAN0. Its stresses aren't corrected for its coarse k-mesh, since we make no such correction for a magnetic insulator."], "in_general": "The crystal is strained slightly along each independent direction, in the hybrid that relaxed it and its own magnetic order. Each cell's atoms are relaxed on a coarse k-mesh, and r²SCAN's change of stress on a fine one corrects for that, except in a magnetic or correlated insulator, or where a strain nearly closes r²SCAN's gap. The moduli are Hill's means at 0 K. The DFT code relaxes the crystal and each strained cell's atoms, and gives the stresses. Our own scripts combine them and fit the constants."}, "notes": ["The DFT code strained the relaxed crystal in r²SCAN0. Its stresses aren't corrected for its coarse k-mesh, since we make no such correction for a magnetic insulator."], "structure": {"cell": {"a": 4.232, "c": 13.658}, "sites": [["Ba", "2a", 0, 0, 0], ["Mn", "4d", 0, 0.5, 0.25], ["As", "4e", 0, 0, 0.3616]], "relaxed_in": "r²SCAN0", "starting_structure": "a calculated one from the Materials Project"}, "values": {"bulk_modulus_in_GPa": 49, "shear_modulus_in_GPa": 28, "Young's_modulus_in_GPa": 70}, "notes_on_the_results": {"notes": ["Elastic constants in GPa (atoms relaxed under strains of about 1%, x along a and y in the plane of a and b): C₁₁ = 114, C₁₂ = 12.7, C₁₃ = 27.0, C₃₃ = 82.3, C₄₄ = 17.9, C₆₆ = 32.2.", "A polycrystal, by Hill's mean: bulk modulus 49.1 GPa, shear modulus 27.7 GPa, Young's modulus 70.0 GPa, Poisson's ratio 0.26."]}, "run_times": {"this_calculation": ["r²SCAN0 relaxation in a fixed cell for the elastic constants, 5 runs (5 atoms, 75 k-points, spin-polarised): from 33 s (1 step) to 70 s (4 steps) on 16 vCPUs, summing to 4.2 min."]}}